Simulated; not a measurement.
{"title": "A matched pair for the selective deposition of Mo: Mo(MeCp)(CO)₂(NO), with aniline as the inhibitor, on TiN(100) and on SiO₂", "precursor": "Mo(MeCp)(CO)₂(NO) [dicarbonyl(methylcyclopentadienyl)(nitrosyl)molybdenum]", "inhibitor": "aniline", "co-reactant": "H₂ [hydrogen]", "series": ["Selective deposition: each precursor, after aniline, on two surfaces. The first is bare TiN(100), and the second is amorphous SiO₂ with 4.1 OH per nm²", "Selective deposition: Mo(MeCp)(CO)₂(NO) [dicarbonyl(methylcyclopentadienyl)(nitrosyl)molybdenum], after each inhibitor, on two surfaces. The first is bare TiN(100), and the second is amorphous SiO₂ with 4.1 OH per nm²"], "method": "Plane-wave PAW DFT, on periodic slabs. Learned potentials quenched any glass and proposed the poses and paths, and r²SCAN+rVV10 refined the lowest, so it gives the structures, bond lengths and charges. The other functionals' energies are single points on those structures, with hybrids only where the slab has a gap. A lower pose or path may exist, and only a few sorts of first reaction were searched. On a layer those were up to three sorts at what is left of the surface, and one attack on the inhibitor.", "known_errors": "Such calculations failed our test of whether they predict a measured selectivity. A kinetic rule, which we fixed beforehand, turned their energies into a call of growth on one surface, on the other, or with no selectivity. It was right for 22 of 50 published cases (44%), where always saying “no selectivity” is right for 25. Of the 25 selective cases it got 6 and had 3 backwards, and it called 9 of the other 25 selective. Where all the functionals agreed it was right for 19 of 38. On 24 further cases it got 11, as does that same guess. This tests the slabs, the energies and that rule together, and says nothing of any one energy's accuracy. The simpler comparisons of rates that are given here weren't tested themselves, and neither they nor the methods' agreement should be read as a forecast of whether or where a film grows. Each surface is one small, ideal patch, which is taken to stay as it is. A rate is that of the most reactive site that was found, however scarce, so a face with few such sites can seem as reactive as one with many. Steps, grain boundaries, dirt, later reactions, the precursor's decomposition in the gas and the growth of nuclei are left out, so a ratio of first steps' rates isn't a film's selectivity. This method's transition states missed our check against measurements: r²SCAN+rVV10 put 18 of 19, mostly of small molecules on silicon and metals, lower against the gas than experiments do, and was off by 0.38 eV on average (76% of their mean size, or 3.7 decades in a rate at 250 °C), and rev-vdW-DF2 by 0.30 eV (59%). A second check judged r²SCAN+rVV10's mean errors by pass marks that we fixed beforehand. Its measurements are mostly of small molecules, and its desorptions mostly of weakly bound ones, near 200 K. The 55 free-energy barriers to desorption from metals were 22% off, mostly too high, which passes, but is no better than guessing one value for all (rev-vdW-DF2 was 30% off, mostly too low, and misses). Without Au and Ag r²SCAN+rVV10's error is 32%, which would miss. The 31 on bare oxides and graphite were 18% off, which passes (rev-vdW-DF2 was 29% off, and misses). The 20 prefactors of desorption were 1.5 decades off, mostly too high, which only just passes, but is no better than guessing one value for all. The 16 free-energy barriers to a first reaction on metals were 26% off, mostly too low, which misses (rev-vdW-DF2 was 26% off, mostly too low, and misses). The 14 free-energy barriers to a layer's decomposition on metals were 51% off, mostly too high, which misses, and is no better than guessing one value for all (rev-vdW-DF2 was 50% off, and misses). The worst was four times too high, in a perfect layer that left its fragments no free site, and 3 more layers gave no value. The 10 chances that a precursor reacts at a collision were 4.2 decades off, too high in 8, which misses, and is no better than guessing one value for all (rev-vdW-DF2 was 4.0 decades off, too high in 8, and misses). About half of those references are our estimates from the dose that saturates a face, whereas the calculation is for its best site. The 12 chances that H₂ or CH₄ reacts at a collision with a metal were 1.6 decades off, too high in 12, which passes (rev-vdW-DF2 was 1.0 decades off, too high in 10, and passes). The 43 full layers' densities were 27% off, which misses. On metals the outcome was right for 42 of 43 molecules that react on heating, and 18 of 27 that leave whole, which misses. Another 5 of its slowest cases hadn't ended. No rate was checked for a precursor of Mo, Ru or Hf, on a native oxide, or for any precursor on a layer. The SiO₂ slab isn't in its lowest form. The values here count from the slab as it was prepared, unless they say otherwise.", "definitions": "Energies are electronic ones, in eV, with no zero-point term. A binding energy, a top and a reaction energy count from the surface and the molecule apart, and are negative where they lie lower. A reaction's top is its highest saddle, or what stands in for one, and its products may lie higher still. Its barrier is that top above the whole molecule's bound state, as it's given. No barrier was searched between that state and the gas or a path's start, so the desorption barrier is taken as the binding's size. A reaction's values are those of the site where its path was followed, and its product may lie lower at another. A table of the fastest reaction's rates takes each method's own fastest at each temperature. But on a layer each reaction's way in from the gas was followed too, and gives the top where it's the harder step. A layer's loss counts from the intact layer, with any co-reactant apart. It's that of one of the better-held molecules, so a weaker one may go sooner, and the last ones later. A method that has no value for it is given r²SCAN+rVV10's in the fates. Those and the uptakes are a freshly dosed layer's, before any co-reactant. A star marks what is bound to the surface, and ·H a molecule or ligand that has taken up a hydrogen.", "rates": {"about": "Rates are by transition-state theory, from each named method's energies on r²SCAN+rVV10's structures, with a value for each temperature. The spread is the range of the methods' logarithms. rev-vdW-DF2 and optB88-vdW are close kin, so their agreement shows little. Gases are ideal, with their translation, rigid rotation, symmetry number and spin. Calculated vibrations are r²SCAN+rVV10's harmonic ones, of the whole molecule and of the surface's light atoms that it engages. A small imaginary one counts as real, and any under 50 cm⁻¹ is raised to that. Estimated vibrations come from a rule of ours, which turns a gas's rigid motions into soft vibrations and is fitted to calculated ones, so their prefactors are only typical ones. On 919 calculated states, most of them outside that fit, it misses the free energy's thermal part by 12% on average (about 13-fold in a rate at 280 °C), and by far more with bulky ligands, so it's shifted to match a like calculated state where there is one. For a bulky precursor that is bonded or reacting on an insulator's layer, that shift instead comes from fits of ours to how tightly its structure is held, made on about 4,000 calculated states. With each face left out in turn, they miss those states' thermal part by 5% on average (about threefold in a rate at 250 °C). They're less sure in the most crowded states, and at a top that is no saddle. On a conductor's layer the same fits are used, and are less sure, since they were made on insulators. They're corrected there by half of their mean miss on the clean face, for that precursor or else for others. Every site is taken to cover 0.2 nm², to match the calculated one, to ignore its neighbours and to trap each molecule that strikes it while it's empty. Desorption follows from that by detailed balance. “At once” marks a constant over kT/h, about 10¹³ s⁻¹, where this theory fails and no spread is given. A reaction's rate is how fast an unreacted site is converted for good, if that were its only reaction. A product can fall back until its by-product leaves, or until a further step uses it up, which is assumed to take a second. Only the time that a site spends unreacted is counted, so a rate can exceed that step's. A layer's group that leaves as a molecule counts as lost only once it's in the gas. An H atom that splits off an arriving molecule on a metal is assumed not to return. The rate includes the wait for a molecule, so it can't exceed the collisions, and methods that all reach that limit may still differ on the barrier. Tunnelling, other conformers and a weakly bound molecule's free gliding are left out, so the spread isn't the whole error. These are single steps on an ideal face, and not rates of growth.", "celsius": [150, 250, 350], "pressures_Pa": {"precursor": 10, "inhibitor": 100, "co-reactant": 100}}, "surfaces": {"TiN(100)": {"is": "bare TiN(100)", "work_function_eV": {"r²SCAN+rVV10": 2.79}}, "SiO₂": {"is": "amorphous SiO₂ with 4.1 OH per nm²", "note": "This is one patch of 1.5 nm² of one glass, whose sites differ from each other and from other patches'. It has strained small rings, and hollows about 5 Å deep.", "slab's_band_edges_from_the_vacuum_eV": {"r²SCAN+rVV10": {"highest_filled": -8.15, "lowest_empty": -1.93}, "HSE06-D3(BJ)": {"highest_filled": -9.09, "lowest_empty": -1.75}}}}, "precursor_on_the_clean_surfaces": {"TiN(100)": {"cell": "1.16 nm², 104 atoms before the gas, 3×3 k-points and 540 eV", "whole_molecule": {"held_by": "1 bond between its N and the face's Ti and 3 bonds between its O and the face's Ti", "shortest_distances_Å": {"its N to the face's Ti": 1.99, "its O to the face's Ti": 2.03}, "its_most_stretched_bond": "N–O, by 11%", "bader_charge_of_the_bound_molecule_e": -1.47, "binding_energy_eV": {"r²SCAN+rVV10": -2.95, "rev-vdW-DF2": -2.28, "optB88-vdW": -2.58, "spread": "0.67 eV (23%)"}, "vibrations": "calculated", "desorption": {"log10_prefactor_per_second_at_250_C": 20.6, "log10_rate_constant_per_second": {"r²SCAN+rVV10": [-14.1, -7.4, -2.9], "rev-vdW-DF2": [-6.1, -0.9, 2.5], "optB88-vdW": [-9.7, 0.1]}}}, "fastest_reaction_by_r²SCAN+rVV10_at_250_C": {"equation": "Mo(MeCp)(CO)₂(NO) → O* + C₈H₇MoNO₂*", "doubts": ["Some of these results are doubtful; see the notes after them."], "sort": "scission of its N–O bond", "lengths_at_its_top_Å": {"N–O, parting": 1.73}, "bader_charge_of_the_gas's_atoms_at_its_end_e": -2.4, "reaction_energy_eV": {"r²SCAN+rVV10": -4.46, "rev-vdW-DF2": -3.53, "optB88-vdW": -3.98, "spread": "0.93 eV (21%)"}, "vibrations": "calculated", "log10_prefactor_per_second_at_250_C": 13.2, "notes_on_the_results": {"doubts": ["Its reaction energy is that of a lower form of the product, to which no way was calculated."]}}, "other_reactions": [{"equation": "Mo(MeCp)(CO)₂(NO) → Mo(MeCp)(CO)(NO)* + CO*", "no_result": "DFT followed it, but its top, its product or its rate was unsound, so its values are left out. As calculated it wasn't clearly faster than those that are given, though it might be."}, {"equation": "Mo(MeCp)(CO)₂(NO) → Mo(MeCp)(CO)₂* + NO*", "doubts": ["Some of these results are doubtful; see the notes after them."], "r²SCAN+rVV10": {"reaction_energy_eV": -2.35}, "notes_on_the_results": {"doubts": ["At 250 °C its product mostly falls back.", "Its reaction energy is that of a lower form of the product, to which no way was calculated."]}}]}, "SiO₂": {"cell": "1.45 nm², 101 atoms before the gas, 1×1 k-points and 540 eV", "doubts": ["Some of these results are doubtful; see the notes after them."], "whole_molecule": {"held_by": "2 hydrogen bonds between its O and the face's H", "shortest_distances_Å": {"its O to the face's H": 1.76}, "its_most_stretched_bond": "N–O, by 3%", "bader_charge_of_the_bound_molecule_e": 0.03, "binding_energy_eV": {"r²SCAN+rVV10": -1.17, "rev-vdW-DF2": -1.04, "HSE06-D3(BJ)": -1.32, "ωB97M-V": -1.34}, "vibrations": "calculated", "desorption": {"log10_prefactor_per_second_at_250_C": 19.3, "log10_rate_constant_per_second": {"r²SCAN+rVV10": [6.5, 9.0, 10.6], "rev-vdW-DF2": [8.1, 10.2, 11.7], "optB88-vdW": [3.7, 6.7, 8.7], "HSE06-D3(BJ)": [7.5, 9.4], "ωB97M-V": [7.3, 9.2]}}}, "fastest_reaction_by_r²SCAN+rVV10_at_250_C": {"equation": "O–H* + Mo(MeCp)(CO)₂(NO) → O–Mo(CO)₂(NO)* + MeCpH", "sort": "exchange of its MeCp with the face's O–H", "lengths_at_its_top_Å": {"O–H, parting": 0.98, "H–C, forming": 1.93, "Mo–O, forming": 2.52}, "reaction_energy_with_the_by_product_in_the_gas_eV": {"r²SCAN+rVV10": 0.56, "rev-vdW-DF2": 0.67, "optB88-vdW": 0.36, "ωB97M-V": 0.63}, "desorption_barrier_of_the_by_product_eV": {"r²SCAN+rVV10": 1.0, "rev-vdW-DF2": 0.9, "optB88-vdW": 1.02, "HSE06-D3(BJ)": 0.94, "ωB97M-V": 1.04, "spread": "0.14 eV (14%)"}, "vibrations": "calculated", "log10_prefactor_per_second_at_250_C": 14.2}, "other_reactions": [{"equation": "Mo(MeCp)(CO)₂(NO) → Mo(MeCp)(CO)(NO)* + CO", "doubts": ["Some of these results are doubtful; see the notes after them."], "r²SCAN+rVV10": {"reaction_energy_with_the_by_product_in_the_gas_eV": 0.7}, "notes_on_the_results": {"doubts": ["Another proposed path, which might be lower, came to nothing in DFT."]}}], "notes_on_the_results": {"doubts": ["D3's coefficients for Mo switch near these structures, by a step of about 0.09 eV for each such atom, so HSE06-D3(BJ)'s values are less sure."]}}}, "inhibitor_on_the_clean_surfaces": {"TiN(100)": {"cell": "1.16 nm², 104 atoms before the gas, 3×3 k-points and 510 eV", "whole_molecule": {"held_by": "1 bond between its N and the face's Ti", "shortest_distances_Å": {"its N to the face's Ti": 2.37}, "bader_charge_of_the_bound_molecule_e": -0.05, "binding_energy_eV": {"r²SCAN+rVV10": -1.35, "rev-vdW-DF2": -1.16, "optB88-vdW": -1.31, "spread": "0.19 eV (14%)"}, "vibrations": "calculated", "desorption": {"log10_prefactor_per_second_at_250_C": 17.6, "log10_rate_constant_per_second": {"r²SCAN+rVV10": [2.8, 5.7, 7.6], "rev-vdW-DF2": [5.0, 7.5, 9.1], "optB88-vdW": [3.2, 6.0]}}}, "fastest_reaction_by_r²SCAN+rVV10_at_250_C": {"equation": "aniline → NHPh* + H*, by N–H scission, with the H going to the face's N", "doubts": ["Some of these results are doubtful; see the notes after them."], "sort": "scission of its N–H bond at the face's N", "lengths_at_its_top_Å": {"N–H, parting": 1.37, "H–N, forming": 1.25}, "bader_charge_of_the_gas's_atoms_at_its_end_e": -0.31, "reaction_energy_eV": {"r²SCAN+rVV10": -0.71, "rev-vdW-DF2": -0.42, "optB88-vdW": -0.57, "spread": "0.29 eV (41%)"}, "vibrations": "calculated and estimated", "log10_prefactor_per_second_at_250_C": 12.7, "notes_on_the_results": {"doubts": ["By r²SCAN+rVV10 at 250 °C its H could return within a second, so its rate holds only if that H is carried off."]}}, "other_reactions": [{"equation": "aniline → C₆H₆N* + H*, by C–H scission, on the face's metal atoms", "doubts": ["Some of these results are doubtful; see the notes after them."], "notes_on_the_results": {"doubts": ["Its reaction energy is that of a lower form of the product, to which no way was calculated."]}}, {"equation": "aniline → C₆H₆N* + H*, by C–H scission, with the H going to the face's N", "r²SCAN+rVV10": {"reaction_energy_eV": -0.03}, "notes_on_the_results": {"doubts": ["At 250 °C its product mostly falls back."]}}]}, "SiO₂": {"cell": "1.45 nm², 101 atoms before the gas, 1×1 k-points and 540 eV", "whole_molecule": {"held_by": "1 hydrogen bond between its N and the face's H", "shortest_distances_Å": {"its N to the face's H": 1.73}, "bader_charge_of_the_bound_molecule_e": 0.11, "binding_energy_eV": {"r²SCAN+rVV10": -1.13, "rev-vdW-DF2": -1.03, "HSE06-D3(BJ)": -1.16, "ωB97M-V": -1.17}, "vibrations": "calculated", "desorption": {"log10_prefactor_per_second_at_250_C": 17.4, "log10_rate_constant_per_second": {"r²SCAN+rVV10": [7.5, 9.0], "rev-vdW-DF2": [8.5, 9.9], "optB88-vdW": [5.8, 7.7], "HSE06-D3(BJ)": [7.2, 8.8], "ωB97M-V": [7.1, 8.7]}}}, "fastest_reaction_by_r²SCAN+rVV10_at_250_C": {"equation": "OH* + aniline → NHPh* + H₂O", "doubts": ["Some of these results are doubtful; see the notes after them."], "sort": "condensation of its N–H with the face's O–H group", "lengths_at_its_top_Å": {"N–H, parting": 1.34, "O–H, parting": 1.34, "Si–N, forming": 1.85, "H–O, forming": 1.18}, "desorption_barrier_of_the_by_product_eV": {"r²SCAN+rVV10": 0.5, "rev-vdW-DF2": 0.38, "optB88-vdW": 0.46, "HSE06-D3(BJ)": 0.39, "ωB97M-V": 0.47, "spread": "0.12 eV (24%)"}, "vibrations": "calculated", "log10_prefactor_per_second_at_250_C": 11.8, "notes_on_the_results": {"doubts": ["An approximate top stands in for its transition state, so its rate is rough.", "Its top is a saddle that a separate search of ours found, and wasn't converged again here."]}}, "other_reactions": [{"equation": "aniline → NHPh* + H*, by N–H scission, opening one of the face's Si–O bonds", "r²SCAN+rVV10": {"reaction_energy_eV": -0.46}, "notes_on_the_results": {"doubts": ["At 250 °C its product mostly falls back."]}}]}}, "inhibitor_layers": {"TiN(100)": {"form": "a layer of C₆H₆N from aniline, held by N–Ti bonds (aniline → C₆H₆N* + ½ H₂)", "doubts": ["Some of these results are doubtful; see the notes after them."], "molecules_in_the_cell": 8, "height_Å": 6.5, "bonds_to_the_face": {"N–Ti": {"for_each_molecule": 1.0, "mean_Å": 1.97}}, "share_of_the_face_hidden_from_above": 0.92, "widest_opening_from_above_Å": 0.9, "widest_opening_with_one_missing_Å": 2.0, "energy_of_adding_the_first_eV": {"r²SCAN+rVV10": -1.27, "rev-vdW-DF2": -0.99, "optB88-vdW": -1.19, "spread": "0.28 eV (22%)"}, "loss_by_H₂": {"equation": "C₆H₆N* + H₂ → aniline + H*", "note": "In r²SCAN+rVV10 its top is crossed far faster than this, and the rate is set by the escape of what leaves.", "reaction_energy_with_the_by_product_adsorbed_eV": {"r²SCAN+rVV10": -0.02, "rev-vdW-DF2": 0.06, "optB88-vdW": 0.09, "spread": "0.11 eV"}, "reaction_energy_with_the_by_product_in_the_gas_eV": {"r²SCAN+rVV10": 1.66, "rev-vdW-DF2": 1.6, "optB88-vdW": 1.86, "spread": "0.26 eV (16%)"}, "vibrations": "calculated", "log10_rate_per_molecule_per_second": {"r²SCAN+rVV10": [-11.3, -7.4, -4.8], "rev-vdW-DF2": [-10.7, -6.9], "optB88-vdW": [-13.8, -9.4, -6.5]}}, "notes_on_the_results": {"doubts": ["The program warned of the cell with 4 molecules (density in vacuum).", "The program warned of the cell with 5 molecules (density in vacuum).", "The program warned of the cell with 6 molecules (density in vacuum).", "The program warned of the cell with 7 molecules (density in vacuum).", "The program warned of the cell with 8 molecules (density in vacuum).", "The program warned of the cell with 9 molecules (density in vacuum).", "The program warned of the layer with a hole (density in vacuum)."]}}, "SiO₂": {"form": "a layer of C₆H₆N from aniline, held by N–Si bonds, in place of some of the face's OH (aniline + OH* → C₆H₆N* + H₂O)", "molecules_in_the_cell": 5, "molecules_per_nm2": 3.4, "bonds_to_the_face": {"N–Si": {"mean_Å": 1.7}}, "hydrogen_bonds": {"the face's O–H to its N": {"for_each_molecule": 0.2, "mean_Å": 1.78}, "its N–H to the face's O": {"for_each_molecule": 0.2, "mean_Å": 2.17}}, "share_of_the_face_hidden_from_above": 0.81, "widest_opening_from_above_Å": 3.2, "widest_opening_with_one_missing_Å": 4.3, "energy_of_adding_the_first_eV": {"r²SCAN+rVV10": 0.11, "rev-vdW-DF2": 0.12, "optB88-vdW": -0.07, "HSE06-D3(BJ)": -0.05, "ωB97M-V": 0.0, "spread": "0.19 eV (173%)"}, "notes_on_the_results": {"doubts": ["By r²SCAN+rVV10 this form wouldn't be taken up in 100 s at 100 Pa and then stay for a second, between 100 and 300 °C, so the layer may not form.", "At 200 °C, with the inhibitor at 100 Pa and what it gives off at 0.1 Pa, this layer's free energy is about 0.4 eV a cell above that of a layer of 1 molecule, by r²SCAN+rVV10 and a lone molecule's thermal terms. So it would fill only with more of the inhibitor, or less of that gas."]}}}, "precursor_on_a_full_layer": {"TiN(100)": {"cell": "1.78 nm², with 264 atoms in the slab and its layer, 2×2 k-points and a cutoff of 540 eV", "not_searched": ["The clean face's reaction Mo(MeCp)(CO)₂(NO) → Mo(MeCp)(CO)₂* + NO* wasn't searched here.", "The clean face's reaction Mo(MeCp)(CO)₂(NO) → Mo(MeCp)(CO)(NO)* + CO* wasn't searched here."], "whole_molecule": {"held_by": "no bond or hydrogen bond, going by distances", "shortest_distances_Å": {"its C to an inhibitor's H": 2.63}, "bader_charge_of_the_bound_molecule_e": -0.01, "binding_energy_eV": {"r²SCAN+rVV10": -0.52, "rev-vdW-DF2": -0.43, "optB88-vdW": -0.62, "spread": "0.19 eV (37%)"}, "vibrations": "estimated", "desorption": {"log10_rate_constant_per_second": {"r²SCAN+rVV10": ["at once", "at once", "at once"], "rev-vdW-DF2": ["at once", "at once", "at once"], "optB88-vdW": [11.8, 13.0, "at once"]}}}}, "SiO₂": "It wasn't calculated, since this layer isn't shown to stay at any of these temperatures, by any of the methods."}, "precursor_on_a_layer_with_one_molecule_missing": {"TiN(100)": {"cell": "1.78 nm², with 251 atoms in the slab and its layer, 2×2 k-points and a cutoff of 540 eV", "not_searched": ["The clean face's reaction Mo(MeCp)(CO)₂(NO) → Mo(MeCp)(CO)₂* + NO* wasn't searched here.", "The clean face's reaction Mo(MeCp)(CO)₂(NO) → Mo(MeCp)(CO)(NO)* + CO* wasn't searched here."], "whole_molecule": {"held_by": "no bond or hydrogen bond, going by distances", "shortest_distances_Å": {"its O to an inhibitor's H": 2.51}, "height_of_its_Mo_above_the_undisturbed_layer's_highest_heavy_atom_Å": 2.2, "bader_charge_of_the_bound_molecule_e": -0.03, "binding_energy_eV": {"r²SCAN+rVV10": -0.74, "rev-vdW-DF2": -0.66, "optB88-vdW": -0.94, "spread": "0.28 eV (38%)"}, "vibrations": "estimated", "desorption": {"log10_prefactor_per_second_at_250_C": 17.9, "log10_rate_constant_per_second": {"r²SCAN+rVV10": [10.4, 11.9, 12.8], "rev-vdW-DF2": [11.3, 12.6, "at once"], "optB88-vdW": [8.0, 9.9, 11.2], "spread": [3.3, 2.7, null]}}}, "fastest_reaction_by_r²SCAN+rVV10_at_250_C": {"doubts": ["Some of these results are doubtful; see the notes after them."], "sort": "scission of its N–O bond", "reaction_energy_eV": {"r²SCAN+rVV10": -3.51, "rev-vdW-DF2": -2.59, "optB88-vdW": -3.18, "spread": "0.92 eV (26%)"}, "vibrations": "estimated", "log10_prefactor_per_second_at_250_C": 12.1, "notes_on_the_results": {"doubts": ["A constrained structure stands in for its transition state, so its rate is rough.", "Its top is a structure with the whole precursor held where its way in between the inhibitors was hardest in the learned potential. That top, and so the barrier, are those of getting in between the inhibitors, and not of the change in bonds.", "Other bonds changed too, or an inhibitor was pushed up, and the energies include that."]}}}, "SiO₂": "It wasn't calculated, since this layer isn't shown to stay at any of these temperatures, by any of the methods."}, "comparison": {"about": "These are calculated steps on ideal slabs, and no forecast of whether or where a film grows, even where the methods agree. A rule that we built on such steps called 22 of 50 published cases of selective deposition rightly (44%), where always saying “no selectivity” gets 25. What follows comes from the same states as the rates above. The precursor's uptake is how often an empty site gains it for at least a second. Where the bound molecule stays that long, every collision is assumed to count, less any that a calculated saddle before that state turns back. Otherwise it's the collisions times the chance of its likeliest reaction that leaves its central atom there. It has a range where a product can fall back or carry that atom off, or where the whole molecule, if it ignored its neighbours, would fill most sites but leaves within a second, as the further step that uses that state up takes a second or no time. Where r²SCAN+rVV10 has a by-product leave within that second, its calculated exit is the further step, and gives no range. By our own criterion the inhibitor stays where a lone molecule takes the layer's form within 100 s at 100 Pa, and then can't return to the gas within a second. A form that loses an H to a metal, or an acidic one to a bare metallic nitride's N or a metal's adsorbed O (whose hop to the metal is assumed), stays instead unless it's over 0.2 eV uphill in free energy, with that H adsorbed or gone as H₂ at 0.1 Pa, and always where we lack the H's energy. The layer is then taken to be complete, unless heat removes one of its molecules, or takes one over the top of a scission on a metal (other than a β hydrogen's), within a second, which may only thin it, and the precursor then has no rate. Nor has it where a form that wouldn't last crosses such a top, or loses one of two fragments other than H, sooner than it returns to the gas. Otherwise, where no form stays the surface is taken to be clean, though a few molecules may still break there, and where only another form does, whose layer wasn't calculated, the precursor has no rate. A layer is full by our own cut-off on what a further molecule gains, and a missing molecule's site is as it was before the inhibitor came. Further bonds, cross-links and reactions of a molecule's leftover ligands are left out, and only a few sorts of loss were searched. A form that has given off a by-product is assumed not to return, though on a hydroxylated oxide it might, by taking a neighbouring OH's proton.", "the_inhibitor's_fate": {"TiN(100)": {"note": "These leave out its decomposition, which has no calculated rate.", "r²SCAN+rVV10": ["stays unless it decomposes", "stays unless it decomposes", "stays unless it decomposes"], "rev-vdW-DF2": ["stays unless it decomposes", "stays unless it decomposes", "stays unless it decomposes"], "optB88-vdW": ["stays unless it decomposes", "stays unless it decomposes", "stays unless it decomposes"]}, "SiO₂": {"r²SCAN+rVV10": ["reacts too slowly to stay", "reacts too slowly to stay", "reacts too slowly to stay"], "rev-vdW-DF2": ["reacts too slowly to stay", "reacts too slowly to stay", "reacts too slowly to stay"], "optB88-vdW": ["reacts too slowly to stay", "reacts too slowly to stay", "reacts too slowly to stay"], "HSE06-D3(BJ)": ["reacts too slowly to stay", "reacts too slowly to stay", "reacts too slowly to stay"], "ωB97M-V": ["reacts too slowly to stay", "reacts too slowly to stay", "reacts too slowly to stay"]}}, "log10_of_the_precursor's_uptake_on_TiN(100)_over_that_on_SiO₂": {"without the inhibitor": {"r²SCAN+rVV10": [13.4, 11.8, 10.7], "rev-vdW-DF2": [15.3, 13.4, 12.0], "optB88-vdW": ["0.0 to 11.1", 9.9, 9.1], "spread": [15.3, 2.9]}}, "at_250_C": {"the inhibitor": "By r²SCAN+rVV10, on TiN(100) the inhibitor stays unless it decomposes, and on SiO₂ it reacts too slowly to stay. On TiN(100) the layer's form lasts only if the H that it loses is carried off. On TiN(100) no rate is given for the layer's loss by heat. On SiO₂ the inhibitor would react in about 10^4.9 s, so a longer dose or a slightly lower barrier would leave some of it. On SiO₂ the inhibitor's own barrier is rough, as its top is no saddle.", "without the inhibitor": "By r²SCAN+rVV10, on TiN(100) the precursor binds by 3.0 eV and stays, and is assumed to be taken up at every collision, which is an upper limit, as any barrier on its way in is left out. On SiO₂ the precursor is taken up by reacting (O–H* + Mo(MeCp)(CO)₂(NO) → O–Mo(CO)₂(NO)* + MeCpH), at about 10^-8 s⁻¹. Its calculated uptake is at least tenfold faster on TiN(100) by all 3 methods."}}, "run_times": {"about": "Measured hours of all the calculations that this pair draws on, most of which other records share. A card is a GPU.", "programs": ["dft", "dft", "PET-MAD-S 1.6.0", "simple-dftd3 1.7"], "r²SCAN+rVV10": {"core_hours": 1930.89}, "rev-vdW-DF2": {"core_hours": 191.05}, "optB88-vdW": {"core_hours": 200.6}, "HSE06-D3(BJ)": {"core_hours": 40.17, "card_hours": 0.09}, "ωB97M-V": {"core_hours": 155.83, "card_hours": 0.17}, "searches, and other runs": {"core_hours": 793.08, "card_hours": 0.25}}}